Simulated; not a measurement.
{"formula": "K2Zn2O3", "space_group": "P2_1/c", "property": "band gap", "method": {"name": "HSE06, without phonons or spin–orbit coupling, but for the values that name the coupling", "program": "dft", "known_error": "In our tests on 31 oxides and halides of Zn, Cd, Ga, In, Ge, Sn or Sb, HSE06's gap was nearly always narrower than the measured one, by 0.55 eV on average."}, "caution": "The crystal's structure or ground state is in some doubt; see the notes after the results.", "structure": {"cell": {"a": 5.832, "b": 6.155, "c": 6.328, "beta": 114.26}, "sites": [["K", "4e", 0.1844, 0.1304, 0.4265], ["Zn", "4e", 0.3334, 0.6123, 0.5738], ["O", "2a", 0, 0, 0], ["O", "4e", 0.4104, 0.6396, 0.2929]], "relaxed_in": "r²SCAN", "starting_structure": "a calculated one from the Materials Project"}, "values": {"band_gap_eV": 3.15, "gap_type": "direct", "valence_top_at": "Γ", "conduction_bottom_at": "Γ", "least_direct_gap_eV": 3.15, "band_gap_with_spin_orbit_eV": 3.15}, "ground_state": {"method": "r²SCAN", "program": "dft", "energy_above_hull_meV_per_atom": 1, "band_gap_eV": 2.03, "magnetic_order": "none"}, "notes_on_the_results": {"notes": ["Spin–orbit coupling doesn't change the gap in r²SCAN on this structure, and so is taken not to change HSE06's.", "The remaining notes are on the crystal's structure and ground state.", "Learned potentials relaxed some other structures of this formula and put them higher, and DFT didn't calculate them, so one may still be lower."]}, "run_times": {"this_property": ["HSE06 single point with band energies (14 atoms, 48 k-points, bands at 4 k-points): 30 s on 16 vCPUs (Intel Xeon).", "r²SCAN+SOC single point with band energies (14 atoms, 48 k-points, with a search for the band edges over many further k-points): 19 s on 16 vCPUs (Intel Xeon).", "Together these used 13 vCPU-minutes.", "Of these, the runs added for a study of the band edges with spin–orbit coupling (methods run: r²SCAN+SOC) used 5.1 vCPU-minutes.", "A calculation may also rest on runs that weren't added for it."]}}